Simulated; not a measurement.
{"formula": "LuMnO3", "space_group": "P6_3cm", "property": "relaxed structure and ground state", "method": {"name": "MS2", "program": "VASP 6.6.1", "in_general": "The crystal is relaxed with density functional theory in VASP, a plane-wave PAW code, using MS2, a meta-GGA functional, with spin. DFT starts from a learned potential's guess (PET-MAD or PET-OMat) where that lies near the starting structure, and from the starting structure too where the guess goes far. A few collinear magnetic orders are tried wherever a moment survives, and the relaxation keeps the starting symmetry unless such an order lowers it. All this is at 0 K, for perfectly ordered crystals, without zero-point energy, spin–orbit coupling, a Hubbard U or long-range dispersion forces. VASP gives the energies, forces and stresses, and our own optimiser moves the atoms and the cell, with the stress corrected for the finite cutoff. In our tests, runs on one structure settled in states up to 0.17 eV per atom apart, and volumes were up to 8% too small."}, "values": {"volume_Å3_per_atom": 11.82, "density_g_per_cm3": 7.81, "formation_energy_eV_per_atom": -2.81, "band_gap_eV": 1.1, "least_direct_gap_eV": 1.1, "magnetic_order": "antiferromagnetic", "net_spin_moment_μB_per_formula_unit": 0.0, "largest_atomic_spin_moment_μB": 3.08}, "structure": {"cell": {"a": 5.992, "c": 11.406}, "sites": [["Lu", "2a", 0, 0, 0], ["Lu", "4b", "1/3", "2/3", 0.0482], ["Mn", "6c", 0.3337, 0, 0.2776], ["O", "2a", 0, 0, 0.3024], ["O", "4b", "1/3", "2/3", 0.2565], ["O", "6c", 0.303, 0, 0.1138], ["O", "6c", 0.363, 0, 0.4409]], "relaxed_in": "MS2", "starting_structure": "a measured one from the Crystallography Open Database", "before_relaxation": {"space_group": "P6_3cm", "cell": {"a": 6.038, "c": 11.361}, "sites": [["Lu", "2a", 0, 0, 0], ["Lu", "4b", "1/3", "2/3", 0.0436], ["Mn", "6c", 0.3355, 0, 0.2747], ["O", "2a", 0, 0, 0.3024], ["O", "4b", "1/3", "2/3", 0.2549], ["O", "6c", 0.307, 0, 0.1097], ["O", "6c", 0.3614, 0, 0.4377]]}}, "measured": ["Measured at 293 K: a = 6.038 Å and c = 11.361 Å (Acta Crystallographica E, 2001; COD 2200582). The relaxed volume is 1.1% smaller. In the measured cell, the relaxed fractional coordinates put every atom within 0.04 Å of its measured place."], "notes_on_the_results": {"notes": ["Relaxed LuMnO₃: space group P6_3cm, 30 atoms in the primitive cell, 11.82 Å³ per atom, 7.81 g/cm³", "Neighbours: Lu1 and Lu2 have 7 O at 2.22 to 2.38 Å. Mn has 5 O at 1.87 to 2.02 Å [MnO₅ trigonal bipyramid]. O1 and O2 have 3 Mn at 2.01 to 2.02 Å and 1 Lu at 2.25 to 2.38 Å. O3 and O4 have 1 Mn at 1.87 to 1.88 Å and 3 Lu at 2.22 to 2.28 Å. The shortest Lu–Mn distance is 3.23 Å, Mn–Mn 3.46 Å and Lu–Lu 3.46 Å.", "Formation energy: −2.810 eV per atom, from hcp Lu (space group P6_3/mmc), antiferromagnetic distorted δ-Mn (space group I4/mmm, not its usual form) and O₂ molecules.", "Magnetism: antiferromagnetic, with no net moment. Spins are opposed in 2/3 of the Mn–Mn pairs at 3.46 Å. The moments within atomic spheres, whose radii are about 0.4 of each atom's shortest bond and so grow with it, are Mn ±3.08 and ±2.99; O4 ±0.03 μB.", "This is the lowest state found from 12 collinear starts. On the structure relaxed from parallel spins, rougher runs with fewer k-points give the states these energies in meV per Mn, by the share of Mn–Mn pairs that are opposed: 2/3 at 3.49 Å and 2/9 at 6.03 Å, −93; this order (2/3 at 3.49 Å and 28% at 6.03 Å), −93; 2/3 at 3.49 Å and half at 6.03 Å, −89; 2/3 at 3.49 Å and 2/3 at 6.03 Å, −89; parallel, 0. With each relaxed and with the full k-points, this state lies 98 meV per Mn below parallel spins. The order that is lowest in the list ends 4.8 meV per Mn above this one. The list leaves out further states, from −61 up. In the list, the state at 0 is a metal.", "Band gap (MS2): 1.10 eV, direct, at A. The valence bands are as high at Γ, to within 0.01 eV."]}, "run_times": {"this_calculation": ["VASP, MS2 single point (30 atoms, 18 k-points, spin-polarised, light settings): 28 min on 4 vCPUs (AMD EPYC).", "VASP, MS2 single point, 19 runs (spin-polarised): from 13 min (30 atoms, 75 k-points, light settings) to 2.1 h (60 atoms, 54 k-points, light settings) on 16 vCPUs, summing to 16 h.", "VASP, MS2 single point, 2 runs (spin-polarised): 1.8 h (60 atoms, 54 k-points) and 2.2 h (30 atoms, 108 k-points) on 32 vCPUs (AMD EPYC).", "The learned potential PET-OMat, finite-difference Hessian to precondition DFT's relaxation, 6 runs: from 11 s (30 atoms) to 21 s (60 atoms) on 4 vCPUs, summing to 1.7 min.", "VASP, MS2 relaxation (30 atoms, 75 k-points, spin-polarised, 8 steps): 2.2 h on 16 vCPUs (AMD EPYC).", "VASP, MS2 relaxation, 2 runs (30 atoms, spin-polarised): 4.6 h (196 k-points, 15 steps) and 5.7 h (18 k-points, 17 steps) on 32 vCPUs (AMD EPYC).", "VASP, MS2 relaxation, unfinished, 2 runs (60 atoms, spin-polarised): 5.0 h (12 k-points) and 10 h (16 k-points) on 32 vCPUs.", "VASP, MS2 relaxation, unfinished (30 atoms, 18 k-points, spin-polarised): 6.0 h on 16 vCPUs (AMD EPYC).", "VASP, MS2 single point, unfinished (60 atoms, 54 k-points, spin-polarised): 10 h on 32 vCPUs (Intel Xeon).", "VASP, MS2 single point with band energies (30 atoms, 108 k-points, bands at 180 k-points, spin-polarised): 3.1 h on 32 vCPUs (AMD EPYC).", "Together these used 1737 vCPU-hours."]}}